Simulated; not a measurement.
{"formula": "Mg0.75Cu0.25WO4", "space_group": "P2/c", "property": "random alloy", "of": {"alloy": "Mg1-xCuxWO4", "x": 0.25}, "method": {"name": "r²SCAN on a special quasirandom cell of 96 atoms, at 0 K and without the entropy of mixing; the gap is HSE06's without spin–orbit coupling, from that cell's highest filled level to its lowest empty one", "program": "The DFT code, and icet 4.0 for the arrangement", "known_error": "In our tests on nine magnetic oxides of copper, HSE06's gap was always wider than the measured one, by 1.4 eV on average."}, "notes": ["The gap is that of one small arrangement, whose outermost levels may lie on a few atoms, so it can differ in a larger cell.", "In our tests two codes' mixing energies differed by up to 1.3 meV per atom, which here would be 0.04 eV in the interaction parameter.", "Without a U, r²SCAN's gap in a compound with moments on an open d shell can be several times too narrow, or missing.", "r²SCAN can choose the wrong magnetic order for an end member, or give one to a crystal that really has none.", "The cell holds only 4 Cu atoms, so it is a rough stand-in for a random alloy.", "The distances are means over each shared site's 6 nearest atoms.", "The formation energy is relative to hcp Mg, fcc Cu, bcc W and O₂ molecules."], "values": {"band_gap_eV": 3.41, "mixing_energy_meV_per_atom": 6.0, "interaction_parameter_eV_per_shared_site": 0.191, "formation_energy_eV_per_atom": -2.434, "net_spin_moment_μB_per_atom": 0.0, "mean_sizes_of_spin_moments_in_atomic_spheres_μB": {"Cu": 0.7}, "density_g_per_cm3": 7.15, "volume_Å3_per_atom": 10.92, "volume_above_vegards_law_percent": -0.6, "mean_nearest_neighbour_distances_Å": {"Mg–O": 2.1, "Cu–O": 2.08}}, "structure": {"cell": {"a": 4.675, "b": 5.713, "c": 4.908, "beta": 91.06}, "sites": [[{"Mg": 0.75, "Cu": 0.25}, "2e", 0, 0.1695, 0.25], ["W", "2f", 0.5, 0.6811, 0.25], ["O", "4g", 0.2422, 0.1251, 0.5951], ["O", "4g", 0.2838, 0.3926, 0.0628]], "relaxed_in": "r²SCAN", "starting_structure": "one between the relaxed MgWO4 and CuWO4, both begun in the structure of MgWO4, which is a measured one from the Crystallography Open Database"}, "ground_state": {"method": "r²SCAN", "program": "dft", "energy_above_hull_meV_per_atom": 6}, "notes_on_the_results": {"notes": ["The cell's spins were started in the antiferromagnetic order that was found for CuWO4. No other start was tried, so a lower state may exist, and a real alloy's spins may be disordered. The mixing energy is taken from each end member's own lowest state, which for MgWO4 has no moments.", "The search for the arrangement kept half of the Cu atoms on the sites of each direction of spin, as a random alloy has them on average.", "The structure is the supercell's average, in MgWO4's symmetry, and the atoms lie up to 0.18 Å from its sites. A learned potential took the relaxation's first steps, and DFT finished it."]}, "run_times": {"this_property": ["r²SCAN single point, 3 runs (12 atoms): from 8 s (300 k-points) to 19 s (72 k-points, spin-polarised) on 4 vCPUs, summing to 39 s.", "r²SCAN single point (96 atoms, 48 k-points, spin-polarised): 4.2 min on 16 vCPUs (Intel Xeon).", "r²SCAN relaxation (12 atoms, 72 k-points, 7 steps): 10 s on 4 vCPUs (Intel Xeon 6975P-C).", "r²SCAN relaxation (96 atoms, 12 k-points, spin-polarised, 6 steps): 6.0 min on 16 vCPUs (Intel Xeon).", "r²SCAN single point with band energies, 3 runs (12 atoms, 72 k-points): from 5 s (bands at 30 k-points) to 30 s (bands at 163 k-points) on 4 vCPUs, summing to 40 s.", "r²SCAN single point with band energies, 2 runs (96 atoms, 48 k-points, spin-polarised): 27 min (bands at 45 k-points) and 28 min (bands at 121 k-points) on 16 vCPUs (Intel Xeon).", "r²SCAN+SOC single point with band energies (12 atoms, 48 k-points, bands at 14 k-points): 18 s on 4 vCPUs (Intel Xeon Platinum 8488C).", "The learned potential PET-MAD, first guess at the structure, which DFT may not use (12 atoms): 11 s on 4 vCPUs (AMD EPYC).", "r²SCAN single point, 7 runs (12 atoms): from 7 s (90 k-points, light settings) to 12 s (120 k-points, spin-polarised, light settings) on 4 vCPUs (AMD EPYC), summing to 68 s.", "r²SCAN single point, 19 runs (spin-polarised): from 8 s (24 atoms, 45 k-points, light settings) to 34 s (24 atoms, 144 k-points) on 16 vCPUs (AMD EPYC), summing to 4.4 min.", "r²SCAN relaxation, 5 runs (spin-polarised): from 16 s (12 atoms, 144 k-points, 8 steps) to 83 s (24 atoms, 144 k-points, 10 steps) on 16 vCPUs (AMD EPYC), summing to 3.8 min.", "r²SCAN single point with band energies, 3 runs (24 atoms, 144 k-points, spin-polarised): from 22 s (bands at 15 k-points) to 76 s (bands at 155 k-points) on 16 vCPUs (AMD EPYC), summing to 2.2 min.", "The learned potential PET-OMat, relaxations of the shaken end members, with the choice of their supercell (96 atoms): 86 s on 4 vCPUs (Intel Xeon).", "icet and the learned potential PET-OMat, search for a special quasirandom structure, and its relaxation to start DFT from, 2 runs (96 atoms): 79 to 85 s each on 4 vCPUs.", "r²SCAN relaxation, unconverged, 2 runs (96 atoms, 12 k-points, spin-polarised, 6 steps): 8.4 to 9.3 min each on 16 vCPUs (Intel Xeon).", "HSE06 single point with band energies (96 atoms, 8 k-points, bands at 1 k-point, spin-polarised): 14 min on 32 vCPUs (Intel Xeon).", "Together these used 33 vCPU-hours.", "Of these, the runs added for a random alloy's supercell (methods run: r²SCAN, a learned potential, HSE06) used 33 vCPU-hours.", "A calculation may also rest on runs that weren't added for it.", "Its runs, timed or not, include those on its pure end members."]}}